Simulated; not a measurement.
{"formula": "MgAl2GeN4", "space_group": "I-42m", "property": "Bader charges", "method": {"name": "r²SCAN, with Bader's analysis of the density", "program": "our DFT code", "known_error": "In our tests on over 100 crystals, our DFT code's and VASP's mean charges of an element differed by 0.01 e in the median, and by about 0.3 e at most, in perchlorates, where our DFT code's match a calculation with all the electrons."}, "notes": ["A Bader charge is not an oxidation state: in a salt it's usually smaller, and in an alloy it also counts how the atoms share the space.", "Our own script averages the atoms' charges, and gives any maximum of the density on a bond between two like atoms of a non-metal or metalloid to those atoms.", "The remaining notes are on the crystal's structure and ground state.", "The gap in r²SCAN is typically 20 to 30% too narrow, by our tests."], "values": {"mean_charges_e": {"Mg": 1.69, "Al": 2.48, "Ge": 2.03, "N": -2.17}, "mean_basin_volumes_Å3": {"Mg": 5.0, "Al": 3.9, "Ge": 8.8, "N": 16.7}}, "structure": {"cell": {"a": 4.501, "c": 8.716}, "sites": [["Mg", "2a", 0, 0, 0], ["Al", "4d", 0, 0.5, 0.25], ["Ge", "2b", 0, 0, 0.5], ["N", "8i", 0.2318, 0.2318, 0.3687]], "relaxed_in": "r²SCAN", "starting_structure": "a calculated one from the Alexandria database"}, "ground_state": {"method": "r²SCAN", "program": "our DFT code", "energy_above_hull_meV_per_atom": 38, "magnetic_order": "none"}, "run_times": {"this_property": ["Our DFT code, r²SCAN single point with Bader charges (8 atoms, 432 k-points): 16 s on 4 vCPUs (Intel Xeon)."]}}